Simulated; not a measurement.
{"formula": "C18H11BrCl2N2O", "space_group": "P-1", "property": "spin–orbit splittings at the band edges", "method": {"name": "r²SCAN with spin–orbit coupling", "program": "dft", "known_error": "In our tests on 11 semiconductors with no atom heavier than tellurium, r²SCAN's split-off energies were typically 5% under the measured ones (in Carrier and Wei, arXiv:cond-mat/0403409), while its gaps are usually too narrow, and its spin splittings have had only one test against measurement (Sakano et al., arXiv:1205.3005)."}, "notes": ["The bands, and so the gap, were made self-consistent with spin–orbit coupling, with no atom moved.", "The crystal has an inversion, which with time reversal keeps every level twofold, so no band's spins are split.", "Coordinates of k are in the reciprocal axes of the conventional cell.", "The remaining notes are on the crystal's structure and ground state.", "In a crystal of molecules, the gap in r²SCAN+rVV10 was typically 35 to 45% narrower than by G₀W₀ in our tests."], "structure": {"cell": {"a": 8.703, "b": 9.362, "c": 11.552, "alpha": 102.9, "beta": 102.32, "gamma": 112.99}, "sites": [["C", "2i", 0.0231, 0.2208, 0.3389], ["C", "2i", 0.0473, 0.1982, 0.2212], ["C", "2i", 0.1057, 0.1669, 0.4251], ["C", "2i", 0.0922, 0.7119, 0.6302], ["C", "2i", 0.1227, 0.5322, 0.7648], ["C", "2i", 0.1495, 0.1233, 0.1903], ["C", "2i", 0.1615, 0.618, 0.6724], ["C", "2i", 0.2071, 0.0908, 0.395], ["C", "2i", 0.2271, 0.0693, 0.2774], ["C", "2i", 0.2625, 0.5261, 0.9787], ["C", "2i", 0.2652, 0.689, 0.5185], ["C", "2i", 0.2711, 0.6051, 0.8892], ["C", "2i", 0.278, 0.6054, 0.6028], ["C", "2i", 0.3948, 0.539, 0.6224], ["C", "2i", 0.3981, 0.5879, 0.0927], ["C", "2i", 0.423, 0.7528, 0.9197], ["C", "2i", 0.4387, 0.1811, 0.9673], ["C", "2i", 0.4527, 0.2651, 0.8821], ["H", "2i", 0.0183, 0.7657, 0.849], ["H", "2i", 0.0012, 0.5259, 0.7812], ["H", "2i", 0.0891, 0.1839, 0.5166], ["H", "2i", 0.0936, 0.4033, 0.7223], ["H", "2i", 0.1666, 0.1062, 0.0988], ["H", "2i", 0.2698, 0.05, 0.4629], ["H", "2i", 0.312, 0.7789, 0.3785], ["H", "2i", 0.3221, 0.0653, 0.9447], ["H", "2i", 0.3886, 0.5232, 0.1599], ["H", "2i", 0.4064, 0.6498, 0.4058], ["H", "2i", 0.4332, 0.8178, 0.8528], ["O", "2i", 0.1546, 0.7529, 0.5337], ["N", "2i", 0.3413, 0.7152, 0.432], ["N", "2i", 0.4957, 0.4873, 0.6405], ["Br", "2i", 0.3597, 0.9582, 0.2328], ["Cl", "2i", 0.0745, 0.3435, 0.9475], ["Cl", "2i", 0.281, 0.1817, 0.7401]], "relaxed_in": "r²SCAN+rVV10", "starting_structure": "a measured one from the Crystallography Open Database"}, "values": {"r²SCAN_gap_without_the_coupling_eV": 2.61, "r²SCAN_gap_with_the_coupling_eV": 2.61, "valence_top_at": "zone-boundary point k = (0, 0.5, −0.5)", "conduction_bottom_at": "zone-boundary point k = (0.5, 0, 0)", "valence_spin_splitting_meV": 0, "valence_spin_splitting_coefficient_α_eV_Å": 0, "conduction_spin_splitting_meV": 0, "conduction_spin_splitting_coefficient_α_eV_Å": 0}, "ground_state": {"method": "r²SCAN+rVV10", "program": "dft", "energy_above_hull_meV_per_atom": 329, "magnetic_order": "none"}, "notes_on_the_results": {"notes": ["Without the coupling, neither edge is a threefold level that lies clear of the other bands, so no split-off energy is given.", "The remaining notes are on the crystal's structure and ground state.", "Its volume ends 5% smaller than in the measured structure from which it began. The calculation leaves out thermal and zero-point expansion."]}, "run_times": {"this_property": ["r²SCAN single point, 2 runs (70 atoms): 12 s (18 k-points) and 18 s (60 k-points) on 16 vCPUs.", "r²SCAN single point with band energies, 3 runs (70 atoms, 18 k-points): from 56 s (bands at 98 k-points) to 65 s (bands at 45 k-points) on 16 vCPUs (Intel Xeon), summing to 3.0 min.", "r²SCAN+SOC single point with band energies (70 atoms, 18 k-points, with a search for the band edges over many further k-points): 64 s on 16 vCPUs (Intel Xeon).", "Together these used 72 vCPU-minutes."]}}